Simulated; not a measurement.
{"fragment": "SiCl4", "formula": "SiCl4", "covered_by": "Ta*, 27 in the cell, or 17.7 a nm²", "face": "TaSi₂(10-12)", "about": "Part of a network of reactions for the thermal atomic layer deposition of TaSi2 on itself. The slab was cut from the crystal at rev-vdW-DF2's lattice (a = 4.800, c = 6.586 Å), and is 7.6 Å thick, with its lowest 52% of atoms held and Si outermost. In rev-vdW-DF2 it had the lowest surface energy of 24 endings of 6 low-index faces that aren't polar, each in its smallest cell, at chemical potentials midway between those of the film's equilibria with its two neighbouring solids. In rev-vdW-DF2's tests of this slab with Cl, CO and an adatom, a finer k-mesh than the energies' moved an energy of adsorption by up to 0.009 eV (0.6%), a wider cell (where the site was the same) by 0.01 eV (0.7%), and more held layers by 0.06 eV (3.8%), where the percentages are of those energies' mean size.", "method": "Plane-wave PAW DFT in our DFT code. rev-vdW-DF2 made the structures and vibrations, from starts that learned potentials proposed, and r²SCAN+rVV10, optB88-vdW and RPBE are single points on those structures. optB88-vdW is close kin to rev-vdW-DF2, so their agreement shows little. RPBE has no dispersion, so it binds large fragments too weakly, to the slab and to each other. A star marks what is adsorbed. Energies are electronic, with no zero-point energy unless they say so. PET-MAD ran with D3 dispersion. The slab is Ta27Si60, with its lowest 45 atoms held, in a cell of 1.53 nm² by 30 Å, with a dipole correction. Its k-mesh is 2×2 shifted for structures and 3×3 shifted for energies, which are extrapolated from a Gaussian smearing of 0.2 eV. Each energy had a search for lower electronic states. rev-vdW-DF2's also tested for a magnet, and the other methods have spin only where it found one. In a bond or a structure the slab's atoms are marked (s) and the layer's (l), and z is from the slab's highest atom under the layer alone. Atoms count as bonded within 1.22 times the sum of their covalent radii plus 0.1 Å, and hollows of different stacking aren't told apart. Wavenumbers are with the slab held still, so by the reduced mass the stretch of a bond to one of its atoms is too low, by up to about half where that atom is much the lighter. The layer is held still too, so the stretch of a heavy atom's bond to one of its light atoms can be several times too low. The layer serves as the surface. Its atoms stay near their places in the lowest arrangement found in which all touch the slab, and none of the slab's moves by over about 1.8 Å. Each energy is taken against that layer alone. Whatever the equation names is added to the whole layer. Whether such a layer would form, or last at a process's temperature, isn't tested here.", "the_layer_alone_in_rev-vdW-DF2": {"copies_by_their_bonds": {"Ta to 1 Si": 9, "Ta to 3 Si and 1 Ta": 4, "Ta to 3 Si and 2 Ta": 3, "Ta to 2 Si and 1 Ta": 3, "Ta to 4 Si and 3 Ta": 3, "Ta to 5 Si and 2 Ta": 3, "Ta to 2 Si": 2}, "contacts_of_bonding_length_between_copies": {"Ta–Ta": 88}, "it_rebuilds_the_face": "It moves atoms of the slab by up to about 1.7 Å."}, "known_errors": ["Against 9 binding energies of H, O and small molecules on Ru, Rh and Ir, derived from measurements, the mean absolute error was 0.33 eV (29% of the mean size) in rev-vdW-DF2, 0.49 (43%) in r²SCAN+rVV10, 0.33 (29%) in optB88-vdW and 0.29 (25%) in RPBE. In rev-vdW-DF2, all of them were too strong. RPBE's error is mostly that of NH₃ and two alkanes, which it binds too weakly or not at all. In rev-vdW-DF2, 7 differences between them of over 0.2 eV (0.61 on average) were 25% off, and 100% had the right sign. So rev-vdW-DF2 missed our pass mark (0.2 eV and 25%, with differences under 50% off and 85% right in sign). Trends between faces are barely tested. No measured case had a halogen, a precursor or a large ligand, or was on Mo or a compound.", "That check is of clean faces. Among spectators only two values were checked, water's binding among O on Ru and CO's barrier to burning among O on Rh (with 0.44 of a layer, against the measured 0.5), and the mean absolute error was 0.18 eV (20% of the mean size) in rev-vdW-DF2, 0.33 (37%) in r²SCAN+rVV10, 0.18 (21%) in optB88-vdW and 0.27 (30%) in RPBE. These are too few for a pass.", "A lower arrangement may exist. A fragment that is no step's reactant has seldom had such a start.", "Of 161 random states and tops on covered faces, a search twice as long from another seed found one lower by over 0.1 eV for 29 (18%), by 1.12 eV at most, and only a higher one for 25. It found one for 1 of the 2 that had none.", "In 14 random cases with no spin in the narrower cells, VASP's r²SCAN+rVV10 gave the saddles' heights over their two ends within 0.008 eV of this program's on average (1.0% of their mean size), and 0.04 eV at worst."], "search": "The learned potential PET-MAD relaxed 112 starts, and then 96 changes to the lowest. The starts brought the free molecule down onto the layer, so a lower form may lie behind a barrier. Another learned potential relaxed the lowest again, with more starts. DFT relaxed 5 of the proposed structures.", "reaction": "SiCl4(g) → SiCl4*", "its_energy_eV": {"covered": {"r²SCAN+rVV10": -1.02, "optB88-vdW": -0.86, "RPBE": 0.17, "signs": "differ, but only by RPBE's"}, "clean": {"rev-vdW-DF2": -0.41, "r²SCAN+rVV10": -0.42, "optB88-vdW": -0.52, "RPBE": 0.22}}, "rise_from_the_clean_face_eV": {"rev-vdW-DF2": -0.42, "r²SCAN+rVV10": -0.59, "optB88-vdW": -0.34, "RPBE": -0.06, "range": "0.53 eV, 150% of their mean size (0.25 eV without RPBE)", "signs": "agree"}, "in_rev-vdW-DF2": {"bonded": "Cl to 1 Ta (×2)", "bonded_on_the_clean_face": "no bond to the slab", "bonds_to_the_slab_Å": {"Cl1–Ta(l)": [2.6], "Cl5–Ta(l)": [2.64]}, "own_bonds_Å": {"Cl1–Si2": 2.15, "Si2–Cl3": 2.05, "Si2–Cl4": 2.04, "Si2–Cl5": 2.14}, "bader_charge_e": -0.33, "bader_charges_e": {"Cl1": -0.74, "Si2": 2.61, "Cl3": -0.7, "Cl4": -0.73, "Cl5": -0.75}, "work_function_eV": {"the_layer_alone": 4.36, "with_it": 4.01}, "wavenumbers_cm-1": "15 22 33 43 73 77 94 133 145 172 182 232 432 513 571", "structure_Å": "Cl1 0.00 0.00 4.91; Si2 -1.27 1.68 5.34; Cl3 -1.17 2.08 7.35; Cl4 -3.16 1.19 4.75; Cl5 -0.60 3.35 4.18; Ta(l) -0.01 -0.52 2.36; Ta(l) 0.43 3.04 1.76"}, "notes": ["SiCl4* is bound differently on the clean face (no bond to the slab), so the two faces' values are of unlike states."], "doubts": ["Some of these results are doubtful; see the notes after them."], "notes_on_the_results": {"doubts": ["SiCl4* moves distant atoms of the slab or the layer by up to 0.44 Å, so its energy may include a change of the face itself.", "In rev-vdW-DF2 4 of 5 starts of SiCl4* didn't stay as they were. The lowest of those became 4 Cl* + Si*, 9.14 eV below the given state, which may be short-lived.", "On PET-MAD 55 of 112 starts of SiCl4* broke up, so it may split as it lands. Its state is only the lowest that stayed whole."]}, "run_times": ["a search for a fragment's layers with the learned potential PET-MAD (117 atoms): 2,686 s on 16 vCPUs (AMD EPYC).", "anneals by molecular dynamics, and relaxations with a learned potential, and not DFT (114 atoms): 105 s on one shared H100.", "relaxations with a learned potential, and not DFT, 2 runs (114 to 119 atoms): 2 to 33 s each on one shared H100.", "rev-vdW-DF2 relaxation of a slab in our DFT code, 10 runs (114 to 119 atoms): 194 to 4,843 s each on 16 vCPUs (AMD EPYC, Intel Xeon).", "rev-vdW-DF2 single point on a slab in our DFT code, with a search for lower electronic states, 2 runs (114 atoms): 63 to 702 s each on 16 vCPUs (AMD EPYC).", "a search for a fragment's poses with the learned potential PET-MAD (119 atoms): 2,613 s on 16 vCPUs (Intel Xeon).", "a run of our DFT code that needed more memory, 2 runs (114 to 119 atoms): 258 to 267 s each on 16 vCPUs (AMD EPYC, Intel Xeon).", "rev-vdW-DF2 single point on a slab in our DFT code, with a search for lower electronic states, 2 runs (114 to 119 atoms): 355 to 367 s each on 32 vCPUs (AMD EPYC).", "r²SCAN+rVV10 single point on a slab in our DFT code, with a search for lower electronic states, 2 runs (114 to 119 atoms): 400 to 875 s each on 16 vCPUs (AMD EPYC, Intel Xeon).", "optB88-vdW single point on a slab in our DFT code, with a search for lower electronic states, 2 runs (114 to 119 atoms): 319 to 357 s each on 16 vCPUs (Intel Xeon).", "RPBE single point on a slab in our DFT code, with a search for lower electronic states, 2 runs (114 to 119 atoms): 110 to 314 s each on 16 vCPUs (AMD EPYC, Intel Xeon).", "rev-vdW-DF2 force constants of an adsorbate by finite differences in our DFT code (119 atoms): 2,215 s on 16 vCPUs (Intel Xeon)."]}